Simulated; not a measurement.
{"formula": "Mg5ScS6", "space_group": "C2/m", "property": "relaxed structure and formation energy", "method": {"name": "r²SCAN", "program": "dft", "known_error": "On compounds other than oxides and halides in our tests, it missed measured formation enthalpies by 0.06 eV per atom and volumes by 1.6% on average. Its competing phases and elements may have used any of our builds. Put on one zero, their energies agreed within 0.13 meV per atom in nine of ten, but about one magnetic run in fifty ended in another state."}, "notes": ["A learned potential took the relaxation's first steps, and DFT finished it. No distortion of lower symmetry was looked for, except any that an order of spins or orbitals brings, so the crystal may be unstable against one.", "The hull is built from a list of measured and predicted phases of these elements, in the same method. Most of those were relaxed by a learned potential and then loosely by DFT, which in a few left the potential's cell as it was.", "In our tests the cohesive energies of 22 transition metals missed by 0.4 eV per atom on average, and a compound carries its elements' errors in proportion.", "The states at the Fermi level are averaged over about 0.1 eV.", "A label such as Mg1 counts that element's sites, in the structure's order.", "The formation energy is relative to hcp Mg, hcp Sc (ferromagnetic in r²SCAN, unlike the real metal; the moments lower that metal by about 40 meV per Sc atom) and orthorhombic S₈.", "Our list of phases has no other structure of this formula, so none was compared.", "r²SCAN can give a metal moments that are too large, or that the real one lacks, and can choose the wrong order."], "caution": "Some of these results are doubtful; see the notes after them.", "values": {"formation_energy_eV_per_atom": -1.674, "energy_above_hull_meV_per_atom": 78, "cohesive_energy_eV_per_atom": 4.2, "band_gap_eV": 0.0, "states_at_fermi_level_per_eV_per_atom": 0.1, "unenhanced_sommerfeld_coefficient_mJ_per_K2_per_mol_of_atoms": 0.23, "density_g_per_cm3": 2.78, "volume_Å3_per_atom": 17.87, "magnetic_order": "antiferromagnetic", "kind_of_order_is_decided_in_this_method": true, "net_moment_μB_per_formula_unit": 0.0, "dimensions_of_bonding": 3, "is_polar": false, "nearest_neighbours_Å": {"Mg–S": 2.58, "Sc–S": 2.65}, "neighbours": {"Mg1": "6 S (2 at 2.58 and 4 at 2.62 Å) [MgS₆ octahedron]", "Mg2": "6 S (2 at 2.58 and 4 at 2.62 Å) [MgS₆ octahedron]", "Mg3": "6 S (4 at 2.61 and 2 at 2.62 Å) [MgS₆ octahedron]", "Sc": "6 S at 2.65 Å [ScS₆ octahedron]", "S1": "5 Mg (1 at 2.58 and 4 at 2.62 Å) and 1 Sc at 2.65 Å", "S2": "5 Mg (1 at 2.58, 2 at 2.61 and 2 at 2.62 Å) and 1 Sc at 2.65 Å"}, "shortest_distances_of_other_pairs_Å": {"Mg–Mg": 3.69, "Mg–Sc": 3.7}, "lowest_mixture_of_other_formulas": [{"formula": "MgS", "space_group": "Fm-3m", "share_of_atoms": 0.833, "formation_energy_eV_per_atom": -1.677, "structure_is_from": "the Materials Project"}, {"formula": "ScS", "space_group": "P6_3/mmc", "share_of_atoms": 0.167, "formation_energy_eV_per_atom": -2.123, "structure_is_by_analogy": true}], "energy_above_that_mixture_meV_per_atom": 78}, "structure": {"cell": {"a": 6.397, "b": 11.095, "c": 6.407, "beta": 109.42}, "sites": [["Mg", "2a", 0, 0, 0], ["Mg", "4g", 0, 0.3328, 0], ["Mg", "4h", 0, 0.1669, 0.5], ["Sc", "2d", 0, 0.5, 0.5], ["S", "4i", 0.2473, 0, 0.754], ["S", "8j", 0.2468, 0.1689, 0.2478]], "relaxed_in": "r²SCAN", "before_relaxation": {"source": "a calculated one from the Alexandria database", "space_group": "C2/m", "cell": {"a": 6.433, "b": 11.11, "c": 6.426, "beta": 109.48}, "sites": [["Mg", "2a", 0, 0, 0], ["Mg", "4g", 0, 0.3331, 0], ["Mg", "4h", 0, 0.167, 0.5], ["Sc", "2d", 0, 0.5, 0.5], ["S", "4i", 0.2484, 0, 0.7524], ["S", "8j", 0.2477, 0.1678, 0.2487]]}}, "notes_on_the_results": {"notes": ["Through their 6 S, Mg1 and Mg2 each share edges with 10 Mg and 2 Sc, and corners with 4 Mg (Mg–S–Mg 178 to 179°) and 2 Sc. Through its 6 S, Mg3 shares edges with 9 Mg and 3 Sc, and corners with 6 Mg (Mg–S–Mg 178 to 179°). Through its 6 S, Sc shares edges with 12 Mg, and corners with 6 Mg.", "In its magnetic order, a distortion strains the crystal by up to 0.2% and shifts atoms by up to 0.02 Å, which is averaged out in the structure that is given.", "Its Fermi level lies about 0.4 eV above a gap of about 3.2 eV, with 2 electrons between them for every 24 atoms."]}, "run_times": {"relaxation_and_ground_state": ["The learned potential PET-MAD, first guess at the structure, which DFT may not use (12 atoms): 13 s on 4 vCPUs (AMD EPYC).", "r²SCAN single point, 2 runs (12 atoms): 9 s (180 k-points, light settings) and 12 s (36 k-points, spin-polarised) on 4 vCPUs (AMD EPYC).", "r²SCAN single point, 13 runs (spin-polarised): from 10 s (24 atoms, 96 k-points, light settings) to 93 s (24 atoms, 256 k-points) on 16 vCPUs, summing to 5.9 min.", "r²SCAN relaxation, 4 runs (spin-polarised): from 50 s (24 atoms, 100 k-points, 3 steps) to 2.3 min (24 atoms, 256 k-points, 4 steps) on 16 vCPUs, summing to 6.5 min.", "r²SCAN single point with band energies (24 atoms, 256 k-points, bands at 274 k-points, spin-polarised): 2.1 min on 16 vCPUs (AMD EPYC).", "Together these used 3.9 vCPU-hours."]}}